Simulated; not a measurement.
{"formula": "TmCd", "space_group": "Pm-3m", "property": "sound speeds, the Debye temperature, and rough estimates of the thermal conductivity", "method": {"name": "Christoffel's equation for sound, starting from the crystal as relaxed in r²SCAN+D3", "program": "dft", "run_in": "r²SCAN+D3", "by_quantity": ["Debye temperature, longitudinal speed of sound, transverse speed of sound: r²SCAN+D3, from the elastic constants"], "in_general": "The elastic constants, from strained cells in the ground state's own method, give the speeds and the Debye temperature. Cahill's model gives the conductivity of a glass, and Slack's formula a rough one for the crystal, with no scattering calculated and the anharmonicity guessed from Poisson's ratio. In our test on 51 measured crystals, with r²SCAN's elastic constants, Slack's was typically off by a factor of 2.6, either way. The ground state's own program gives the stresses. Our own scripts fit the elastic constants to them, and apply the published formulas.", "caveats": ["Our PAW files hold the 4f electrons of Tm in the core, as those of a trivalent ion, so its 4f moments and levels are left out unless a method treats that shell by name."]}, "structure": {"cell": {"a": 3.644}, "sites": [["Tm", "1a", 0, 0, 0], ["Cd", "1b", 0.5, 0.5, 0.5]], "relaxed_in": "r²SCAN+D3", "starting_structure": "a measured one from the Crystallography Open Database"}, "values": {"longitudinal_sound_speed_of_a_polycrystal_in_km/s": 3.46, "shear_sound_speed_of_a_polycrystal_in_km/s": 1.88, "Debye_mean_of_the_sound_speeds_in_km/s": 2.05, "highest_sound_speed_in_any_direction_in_km/s": 3.84, "lowest_sound_speed_in_any_direction_in_km/s": 1.32, "acoustic_impedance_of_a_polycrystal_in_MRayl": 33.4, "Debye_temperature_from_the_elastic_constants_in_K": 211, "least_lattice_thermal_conductivity_at_300_K_by_Cahill's_model_in_W/(m_K)": 0.46, "lattice_thermal_conductivity_at_300_K_by_Slack's_formula_in_W/(m_K)": null}, "notes_on_the_results": {"notes": ["Sound, from the elastic constants by the DFT code's r²SCAN+D3: in a polycrystal 3.46 km/s lengthwise and 1.88 in shear, from a bulk modulus of 69.7 GPa, a shear modulus of 34.2 GPa and a density of 9.65 g/cm³. Its acoustic impedance is 33.4 MRayl.", "The three waves' speeds in km/s are 3.09, 2.37 and 2.37 along a. Over all directions they range from 1.32 to 3.84.", "Debye temperature: 211 K, from a mean speed of 2.05 km/s, which is over the single crystal's directions and weights the slowest waves most.", "Cahill's model gives 0.46 W/(m K) at 300 K for the conductivity that its lattice would have as a glass, which is roughly the least that it could have.", "In r²SCAN+D3 it is a metal, whose electrons carry and scatter heat, so Slack's estimate is left out."]}, "run_times": {"this_calculation": ["r²SCAN+D3 relaxation in a fixed cell for the elastic constants, 2 runs (2 atoms, 22×22×22 k-mesh, 1 step): 14 to 17 s each on 16 vCPUs (AMD EPYC)."]}}